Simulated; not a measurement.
{"formula": "Ba5Ge2", "space_group": "C2/c", "property": "electric field gradients and quadrupole couplings", "method": {"name": "r²SCAN", "program": "dft", "known_error": "In our tests on 74 crystals, 83 quadrupole couplings of various elements lay typically 10% from the measured ones, and within 25% four times in five, though small ones can be far off."}, "notes": ["The gradients are for atoms at rest. Vzz is the tensor's principal value of largest size. A coupling is the size of eQVzz/h, for the isotope's tabulated quadrupole moment Q (Stone, IAEA, INDC(NDS)-0833, 2021). A site's number counts its element's sites in the structure's order."], "caution": "Some of these results are doubtful; see the notes after them.", "values": {"sites": {"Ba1": {"Vzz_1e21_V_per_m2": -6.57, "asymmetry": 0.37, "Vzz_axis": "at 29° to its shortest bond (to Ge)", "isotope": "137Ba", "quadrupole_coupling_size_MHz": 37.5, "highest_NQR_line_MHz": 19.2}, "Ba2": {"Vzz_1e21_V_per_m2": -8.7, "asymmetry": 0.82, "Vzz_axis": "at 26° to its shortest bond (to Ge)", "isotope": "137Ba", "quadrupole_coupling_size_MHz": 49.6, "highest_NQR_line_MHz": 27.4}, "Ba3": {"Vzz_1e21_V_per_m2": -6.7, "asymmetry": 0.65, "Vzz_axis": "towards a neighbouring Ge", "isotope": "137Ba", "quadrupole_coupling_size_MHz": 38.3, "highest_NQR_line_MHz": 20.4}, "Ge": {"Vzz_1e21_V_per_m2": 3.48, "asymmetry": 0.2, "isotope": "73Ge", "quadrupole_coupling_size_MHz": 16.5, "highest_NQR_line_MHz": 2.74}}}, "structure": {"cell": {"a": 18.467, "b": 7.927, "c": 8.373, "beta": 94.54}, "sites": [["Ba", "4e", 0, 0.0475, 0.25], ["Ba", "8f", 0.0882, 0.3746, 0.933], ["Ba", "8f", 0.2219, 0.0579, 0.3156], ["Ge", "8f", 0.1061, 0.2303, 0.5555]], "relaxed_in": "r²SCAN", "starting_structure": "a calculated one from the Open Quantum Materials Database"}, "ground_state": {"method": "r²SCAN", "program": "dft", "energy_above_hull_meV_per_atom": 47, "magnetic_order": "none"}, "notes_on_the_results": {"notes": ["At Ge, a coarser mesh of k-points may change the gradient by up to a quarter, or by 0.04 × 10²¹ V/m² where it is small.", "Where the asymmetry is near 1, Vzz's sign and axis say little."]}, "run_times": {"this_property": ["r²SCAN single point with electric field gradients, 2 runs (14 atoms): 19 s (162 k-points) and 29 s (320 k-points) on 16 vCPUs (AMD EPYC)."]}}